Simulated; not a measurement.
{"formula": "LiMg4Os2H13", "space_group": "P6_3/mmc", "property": "band gap under pressure", "method": {"name": "r²SCAN, from cells of slightly less and more volume with the shape and atoms relaxed, at 0 K", "program": "dft", "known_error": "In our tests of r²SCAN on nine mostly stiff crystals without moments, the gap's dE/d ln V was on average 1.0 eV from the measured one and its dE/dP 7 meV per GPa, though a soft crystal's error per GPa can be many times that."}, "notes": ["The slopes leave out spin–orbit coupling, which can change them.", "The remaining notes are on the crystal's structure and ground state.", "The gap in r²SCAN is typically 20 to 30% too narrow, by our tests.", "With spin–orbit coupling a gap in r²SCAN is usually too narrow, so it needn't be nearer the real one than the gap without."], "structure": {"cell": {"a": 4.696, "c": 18.359}, "sites": [["Li", "2c", "1/3", "2/3", 0.25], ["Mg", "4e", 0, 0, 0.1493], ["Mg", "4f", "1/3", "2/3", 0.5525], ["Os", "4f", "1/3", "2/3", 0.1046], ["H", "2b", 0, 0, 0.25], ["H", "12k", 0.1648, 0.3296, 0.0514], ["H", "12k", 0.4992, 0.9984, 0.1604]], "relaxed_in": "r²SCAN", "starting_structure": "a calculated one from the Materials Project"}, "values": {"gap_slope_with_pressure_meV_per_GPa": 18.1, "gap_slope_with_log_volume_eV": -1.24, "least_direct_gap_slope_with_log_volume_eV": -1.24, "hydrostatic_bulk_modulus_GPa": 68.4}, "ground_state": {"method": "r²SCAN", "program": "dft", "energy_above_hull_meV_per_atom": 0, "band_gap_eV": 3.74, "band_gap_with_spin_orbit_eV": 3.61, "magnetic_order": "none"}, "notes_on_the_results": {"notes": ["With 2% less and more volume (steps of 0.02 in ln V), and the shape and atoms relaxed, the pressure changes by +1.42 and −1.31 GPa, which is a bulk modulus of 68.4 GPa. Each 1% of volume changes a by 0.31% and c by 0.37%.", "The r²SCAN gap changes by +25 meV when squeezed and by −24 meV when stretched, so dE/d ln V is −1.24 eV and dE/dP is 18.1 meV per GPa.", "The gap stays direct, so the least direct gap has nearly the same slope."]}, "run_times": {"this_property": ["r²SCAN relaxation in a fixed cell, 5 runs (40 atoms, 128 k-points): from 13 s (1 step) to 20 s (5 steps) on 16 vCPUs (AMD EPYC), summing to 74 s.", "r²SCAN single point with band energies, 3 runs (40 atoms, 50 k-points, bands at 14 k-points): 6 to 9 s each on 16 vCPUs (AMD EPYC), summing to 22 s.", "Together these used 26 vCPU-minutes."]}}